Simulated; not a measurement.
{"formula": "Ba2SmNbO6", "space_group": "Fm-3m", "property": "orbital make-up of the electronic states", "method": {"name": "r²SCAN, with Löwdin's projections of the states", "program": "our DFT code", "known_error": "In our tests on 61 crystals, our DFT code and VASP agreed within 0.05 eV on a centre and 1 point on a share nine times in ten, but another choice of orbitals often changes a share by 10 to 60% of itself, and typically moves a centre by 0.1 eV, or by 0.3 for an early metal's d and 0.7 for a metal's p."}, "notes": ["Our DFT code projects the states on free atoms' orbitals, made orthogonal by Löwdin's method, and our own script averages over energy, so counts and shares are approximate.", "A shell's centre is the mean energy of the middle 80% of its filled states, over all its element's atoms, and its marks are the means around their 10% and 90% points. Its count includes its share of the bonds, so a formally empty shell has one too.", "What a shell has below the lowest energy that is counted, as in the 2s bands of N, O and F, is left out, so its count can be short.", "Energies are from the valence-band top, and states are counted down to −12 eV, or −17 for Ba 5p. A shell may have gaps between its marks, so its centre is a mean and needn't be a level. Weight in a distant band can pull a mark far out, and the centre too.", "The shares of the highest filled and the lowest empty state are means over any states that are degenerate with them. Those within 0.3 eV can differ, since a flatter band nearby can outweigh that state.", "The rest of the states lies in shells that aren't named, such as most elements' outer s, or in no orbital, as between the atoms. Most metals' empty p shells aren't projected on, so their neighbours' counts and shares take in part of that weight.", "The empty d shell of Ba is projected on for the shares, and not for the counts.", "The d shells of Ba and Sm are wide enough to take in part of the neighbours' states, so their weight in the filled states can be too high.", "These states are calculated without spin–orbit coupling, which would split Ba 5p.", "The remaining notes are on the crystal's structure and ground state.", "A real form can lie above another if it is made at high pressure or temperature. DFT can also misrank two forms, as r²SCAN puts rutile above anatase, and hcp Co above bcc.", "Sm is calculated as trivalent, with its 4f electrons held in the core, so their moment and levels are left out. Its PAW file is pslibrary's, regenerated with an added f projector that was set by agreement with VASP.", "Sm's empty 4f level may really lie below the conduction band, and narrow the gap.", "The gap in r²SCAN is usually too narrow, unless a real 4f level lies inside it."], "structure": {"cell": {"a": 8.566}, "sites": [["Ba", "8c", 0.25, 0.25, 0.25], ["Sm", "4a", 0, 0, 0], ["Nb", "4b", 0.5, 0.5, 0.5], ["O", "24e", 0.2673, 0, 0]], "relaxed_in": "r²SCAN", "starting_structure": "a calculated one from the Materials Project"}, "values": {"filled_shells": {"Ba 5p": {"electrons_per_atom": 5.9, "centre_eV": -11.02, "lower_mark_eV": -11.2, "upper_mark_eV": -10.7}, "Sm 5d": {"electrons_per_atom": 1.4, "centre_eV": -2.33, "lower_mark_eV": -5.4, "upper_mark_eV": -0.9}, "Nb 4d": {"electrons_per_atom": 2.5, "centre_eV": -3.17, "lower_mark_eV": -3.8, "upper_mark_eV": -2.6}, "O 2p": {"electrons_per_atom": 5.0, "centre_eV": -1.59, "lower_mark_eV": -3.4, "upper_mark_eV": -0.4}}, "shares_within_0.3_eV_of_the_valence_band_top_percent": {"O 2p": 96, "Ba 5d": 2, "the rest": 2}, "shares_within_0.3_eV_of_the_conduction_band_bottom_percent": {"Nb 4d": 58, "Sm 5d": 23, "Ba 5d": 9, "O 2p": 7, "the rest": 3}, "shares_of_the_highest_filled_state_percent": {"O 2p": 99, "the rest": 1}, "shares_of_the_lowest_empty_state_percent": {"Nb 4d": 51, "Sm 5d": 30, "Ba 5d": 10, "O 2p": 7, "the rest": 2}}, "ground_state": {"method": "r²SCAN", "program": "our DFT code", "energy_above_hull_meV_per_atom": 9, "magnetic_order_without_4f_moments": "none"}, "notes_on_the_results": {"notes": ["The highest energy at which Ba 5p holds most of the states is −10.82 eV, and the next band begins 6.85 eV above that.", "The remaining notes are on the crystal's structure and ground state.", "The crystal lies 9 meV per atom above another structure of this formula, one built by analogy with a form of Ba₂NdNbO₆, in space group C2/m."]}, "run_times": {"this_property": ["Our DFT code, r²SCAN single point with density of states, 2 runs (10 atoms, 5×5×5 k-mesh, 11×11×11 k-mesh for the density of states): 7 s each on 16 vCPUs (AMD EPYC).", "Of these, the runs added for the analysis of the shells (methods run: r²SCAN) used 1.9 vCPU-minutes.", "Of these, the runs added for the analysis of the band edges (methods run: r²SCAN) used 1.9 vCPU-minutes.", "A calculation may also rest on runs that weren't added for it."]}}